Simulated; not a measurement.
{"formula": "Ca2HgBr6", "space_group": "C2/m", "property": "relaxed structure and formation energy", "method": {"name": "r²SCAN+rVV10", "program": "dft", "known_error": "On layered crystals in our tests, it missed measured formation enthalpies by 0.08 eV per atom and volumes by 1.9% on average. Its competing phases and elements may have used any of our builds. Put on one zero, their energies agreed within 0.13 meV per atom in nine of ten, but about one magnetic run in fifty ended in another state."}, "notes": ["A learned potential took the relaxation's first steps, and DFT finished it. No distortion of lower symmetry was looked for, except any that an order of spins or orbitals brings, so the crystal may be unstable against one.", "The values with spin–orbit coupling rest on a further run, with no atom moved. All the others leave it out.", "The hull is built from a list of measured and predicted phases of these elements, in the same method. Most of those were relaxed by a learned potential and then loosely by DFT, which in a few left the potential's cell as it was.", "A label such as Br1 counts that element's sites, in the structure's order.", "The formation energy is relative to fcc Ca, solid Hg and solid Br₂.", "Our list of phases has no other structure of this formula, so none was compared.", "The gap of a halide in r²SCAN+rVV10 is typically 25 to 35% too narrow, by our tests."], "structure": {"cell": {"a": 14.432, "b": 4.159, "c": 9.563, "beta": 102}, "sites": [["Ca", "4i", 0.3362, 0, 0.6698], ["Hg", "2a", 0, 0, 0], ["Br", "4i", 0.0226, 0, 0.302], ["Br", "4i", 0.3047, 0, 0.361], ["Br", "4i", 0.3633, 0, 0.9788]], "relaxed_in": "r²SCAN+rVV10", "before_relaxation": {"source": "a calculated one from the Alexandria database", "space_group": "C2/m", "cell": {"a": 15.027, "b": 4.234, "c": 10.758, "beta": 109.02}, "sites": [["Ca", "4i", 0.336, 0, 0.6694], ["Hg", "2a", 0, 0, 0], ["Br", "4i", 0.0231, 0, 0.277], ["Br", "4i", 0.3051, 0, 0.3861], ["Br", "4i", 0.3626, 0, 0.9528]]}}, "values": {"formation_energy_eV_per_atom": -1.696, "energy_above_hull_meV_per_atom": 17, "cohesive_energy_eV_per_atom": 3.26, "band_gap_eV": 2.35, "gap_is_direct": false, "least_direct_gap_eV": 2.56, "density_g_per_cm3": 4.5, "volume_Å3_per_atom": 31.19, "magnetic_order": "none", "formation_energy_with_spin_orbit_eV_per_atom": -1.69, "band_gap_with_spin_orbit_eV": 2.29, "least_direct_gap_with_spin_orbit_eV": 2.47, "dimensions_of_bonding": 2, "is_polar": false, "nearest_neighbours_Å": {"Hg–Br": 2.84, "Ca–Br": 2.88}, "neighbours": {"Ca": "6 Br (4 at 2.88, 1 at 2.89 and 1 at 2.90 Å) [CaBr₆ octahedron, angles 86 to 93°]", "Hg": "6 Br at 2.84 Å [HgBr₆ octahedron, angles 86 to 94°]", "Br1": "1 Hg at 2.84 Å and 2 Ca at 2.88 Å", "Br2": "3 Ca (2 at 2.88 and 1 at 2.89 Å)", "Br3": "2 Hg at 2.84 Å and 1 Ca at 2.90 Å"}, "lowest_mixture_of_other_formulas": [{"formula": "CaBr2", "space_group": "R-3m", "share_of_atoms": 0.667, "formation_energy_eV_per_atom": -2.298, "structure_is_from": "Alexandria"}, {"formula": "HgBr2", "space_group": "Cmc2_1", "share_of_atoms": 0.333, "formation_energy_eV_per_atom": -0.542, "structure_is_from": "the Materials Project"}], "energy_above_that_mixture_meV_per_atom": 17}, "notes_on_the_results": {"notes": ["Through its 6 Br, Ca shares edges with 4 Ca and 2 Hg. Through its 6 Br, Hg shares edges with 4 Ca and 2 Hg.", "The strongest bonds, judged by their lengths, form layers, and the shortest contact between those is Br–Br at 3.91 Å.", "The CaBr₂ in the mixture lies 7 meV per atom below a measured form, which is in space group Pnnm (COD 4031227).", "No moments survive from a start with parallel spins.", "The band gap is indirect, from the zone-boundary point k = (0.5, 0.5, −0.5) to Γ. The least direct gap lies at Γ. Here k is in the reciprocal axes of the conventional cell."]}, "run_times": {"relaxation_and_ground_state": ["The learned potential PET-MAD, first guess at the structure, which DFT may not use (9 atoms): 12 s on 4 vCPUs (AMD EPYC).", "r²SCAN+rVV10 single point, 2 runs (9 atoms): 8 s (24 k-points) and 16 s (36 k-points, spin-polarised) on 4 vCPUs (Intel Xeon).", "r²SCAN+rVV10 relaxation, 3 runs (9 atoms): from 7 s (144 k-points, 2 steps) to 18 s (36 k-points, 9 steps) on 16 vCPUs (Intel Xeon), summing to 33 s.", "r²SCAN+rVV10 single point with band energies (9 atoms, 36 k-points, bands at 86 k-points): 12 s on 16 vCPUs (Intel Xeon).", "r²SCAN+rVV10 single point with band energies (9 atoms, 36 k-points, bands at 43 k-points): 19 s on 4 vCPUs (Intel Xeon).", "r²SCAN+rVV10+SOC single point with band energies (9 atoms, 24 k-points, bands at 10 k-points): 13 s on 16 vCPUs (Intel Xeon).", "Together these used 19 vCPU-minutes."]}}